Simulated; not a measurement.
{"formula": "KLiSe", "space_group": "P4/nmm", "property": "pair of antisites", "of": {"defect": "K and Li on each other's sites", "charge": 0}, "method": {"name": "r²SCAN supercell, relaxed in a fixed cell", "program": "dft", "known_error": "It wasn't checked against measurement; in our tests larger cells changed it by up to 0.52 eV, and may change it by more where the two atoms aren't neighbours or leave their sites."}, "notes": ["Two nearby atoms of unlike elements, from among K and Li, were exchanged in a supercell of 60 atoms that repeats every 12.4 Å, and all atoms were relaxed in the fixed cell.", "Only the neutral defect was calculated, though in a crystal with a gap a charged one may cost less.", "The remaining notes are on the crystal's structure and ground state.", "The gap in r²SCAN is typically 20 to 30% too narrow, by our tests."], "caution": "The crystal's structure or ground state is in some doubt; see the notes after the results.", "structure": {"origin_choice": 2, "cell": {"a": 4.498, "c": 7.227}, "sites": [["K", "2c", 0.25, 0.25, 0.3387], ["Li", "2a", 0.75, 0.25, 0], ["Se", "2c", 0.25, 0.25, 0.8076]], "relaxed_in": "r²SCAN", "starting_structure": "a measured one from the Crystallography Open Database"}, "values": {"energy_to_exchange_two_nearby_atoms_eV": 1.98}, "ground_state": {"method": "r²SCAN", "program": "dft", "energy_above_hull_meV_per_atom": 0, "magnetic_order": "none"}, "notes_on_the_results": {"notes": ["The pair is K–Li (3.32 Å), whose exchange takes 1.98 eV.", "The mean distance to the atoms that were nearest to each site goes from 3.34 to 3.39 Å with Li on K's site (3 Li, 1 K and 5 Se, which end at 2.59 to 4.25 Å) and from 2.64 to 2.96 Å with K on Li's site (4 Se). Those atoms are each site's nearest before the swap, and needn't be so afterwards. The distances that shorten by 0.4 Å or more, to under 3.6 Å, are 2 Li–Se from 3.35 to 2.59 Å, 1 K–Li from 4.50 to 3.59 Å and 1 Li–Li from 3.32 to 2.79 Å. One Li atom moves by 1.0 Å.", "The crystal's gap in r²SCAN is 3.22 eV, and the swap leaves no level deep in it, and no free electrons or holes.", "A learned potential (PET-OMat) gave DFT its first guess, and found no other low minimum by pushing the atoms around this pair, leaving aside any in which it goes back.", "The remaining notes are on the crystal's structure and ground state.", "Learned potentials relaxed some other structures of this formula and put them higher, and DFT didn't calculate them, so one may still be lower."]}, "run_times": {"this_property": ["The learned potential PET-OMat, relaxations of a supercell with an antisite pair (60 atoms, 1 defect position): 57 s on 16 vCPUs (AMD EPYC).", "r²SCAN relaxation in a fixed cell, 2 runs (60 atoms, 4 k-points): 11 s (4 steps) and 15 s (7 steps) on 16 vCPUs.", "r²SCAN single point, 4 runs: from 2 s (6 atoms, 40 k-points) to 2.3 min (60 atoms, 4 k-points, spin-polarised) on 4 vCPUs, summing to 4.1 min.", "r²SCAN single point (60 atoms, 16 k-points): 39 s on 16 vCPUs (AMD EPYC).", "Together these used 49 vCPU-minutes.", "Its runs, timed or not, include those on the perfect crystal."]}}